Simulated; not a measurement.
{"formula": "LaNiRhSbAs", "space_group": "P4/nmm", "property": "relaxed structure and formation energy", "method": {"name": "r²SCAN", "program": "dft", "known_error": "On compounds other than oxides and halides in our tests, it missed measured formation enthalpies by 0.06 eV per atom and volumes by 1.6% on average. Its competing phases and elements may have used any of our builds. Put on one zero, their energies agreed within 0.13 meV per atom in nine of ten, but about one magnetic run in fifty ended in another state."}, "notes": ["A learned potential took the relaxation's first steps, and DFT finished it. No distortion of lower symmetry was looked for, except any that an order of spins or orbitals brings, so the crystal may be unstable against one.", "The values with spin–orbit coupling rest on a further run, with no atom moved and the spins started along c. All the others leave it out.", "The hull is built from a list of measured and predicted phases of these elements, in the same method. Most of those were relaxed by a learned potential and then loosely by DFT, which in a few left the potential's cell as it was.", "In our tests the cohesive energies of 22 transition metals missed by 0.4 eV per atom on average, and a compound carries its elements' errors in proportion.", "The states at the Fermi level are averaged over about 0.1 eV.", "Our list of phases has no other structure of this formula, so none was compared."], "caution": "Some of these results are doubtful; see the notes after them.", "structure": {"origin_choice": 2, "cell": {"a": 4.41, "c": 9.949}, "sites": [["La", "2c", 0.25, 0.25, 0.2683], ["Ni", "2c", 0.25, 0.25, 0.598], ["Rh", "2a", 0.75, 0.25, 0], ["Sb", "2c", 0.25, 0.25, 0.8547], ["As", "2b", 0.75, 0.25, 0.5]], "relaxed_in": "r²SCAN", "before_relaxation": {"source": "a calculated one from the Open Quantum Materials Database", "space_group": "P4/nmm", "origin_choice": 2, "cell": {"a": 4.418, "c": 10.007}, "sites": [["La", "2c", 0.25, 0.25, 0.2673], ["Ni", "2c", 0.25, 0.25, 0.5988], ["Rh", "2a", 0.75, 0.25, 0], ["Sb", "2c", 0.25, 0.25, 0.8532], ["As", "2b", 0.75, 0.25, 0.5]]}}, "values": {"formation_energy_eV_per_atom": -0.953, "energy_above_hull_meV_per_atom": 0, "cohesive_energy_eV_per_atom": 4.84, "band_gap_eV": 0.0, "states_at_fermi_level_per_eV_per_atom": 0.32, "unenhanced_sommerfeld_coefficient_mJ_per_K2_per_mol_of_atoms": 0.76, "density_g_per_cm3": 8.54, "volume_Å3_per_atom": 19.35, "magnetic_order": "ferromagnetic", "kind_of_order_is_decided_in_this_method": false, "net_moment_μB_per_formula_unit": 0.23, "formation_energy_with_spin_orbit_eV_per_atom": -0.951, "band_gap_with_spin_orbit_eV": 0.0, "states_at_fermi_level_with_spin_orbit_per_eV_per_atom": 0.33, "dimensions_of_bonding": 3, "is_polar": false, "nearest_neighbours_Å": {"Ni–As": 2.41, "Ni–Sb": 2.55, "Rh–Sb": 2.64, "La–As": 3.19}, "neighbours": {"La": "4 As at 3.19 Å, 5 Ni (1 at 3.28 and 4 at 3.39 Å), 4 Sb at 3.35 Å and 4 Rh at 3.46 Å", "Ni": "4 As at 2.41 Å, 1 Sb at 2.55 Å and 5 La (1 at 3.28 and 4 at 3.39 Å)", "Rh": "4 Sb at 2.64 Å, 4 Rh at 3.12 Å and 4 La at 3.46 Å", "Sb": "1 Ni at 2.55 Å, 4 Rh at 2.64 Å and 4 La at 3.35 Å", "As": "4 Ni at 2.41 Å and 4 La at 3.19 Å [AsNi₄La₄ triangular dodecahedron]"}, "shortest_distances_of_other_pairs_Å": {"Ni–Ni": 3.68}, "lowest_mixture_of_other_formulas": [{"formula": "LaNi2SbAs", "space_group": "P4/nmm", "share_of_atoms": 0.5, "formation_energy_eV_per_atom": -0.852, "structure_is_from": "OQMD"}, {"formula": "LaRh2SbAs", "space_group": "P4/nmm", "share_of_atoms": 0.5, "formation_energy_eV_per_atom": -1.037, "structure_is_from": "OQMD"}], "energy_above_that_mixture_meV_per_atom": -9}, "notes_on_the_results": {"notes": ["Through its 4 As, La shares a face with 1 Ni, edges with 4 La and 4 Ni, and corners with 4 La (La–As–La 87°) and 4 Ni. Through its 4 As, Ni shares a face with 1 La, edges with 4 La and 4 Ni, and corners with 4 La and 4 Ni (Ni–As–Ni 132°). That count leaves out Rh and Sb.", "The formation energy is relative to double hcp La, ferromagnetic fcc Ni, fcc Rh, rhombohedral Sb and black As (not its usual form).", "The magnetic order is undecided, since the lowest states are too close to rank with confidence. DFT often gives a metal weak moments that the real one lacks, so this one's may not be real."]}, "run_times": {"relaxation_and_ground_state": ["The learned potential PET-OMat, first guess at the structure, which DFT may not use (10 atoms): 8 s on 4 vCPUs (AMD EPYC).", "r²SCAN single point, 7 runs (10 atoms): from 9 s (192 k-points, light settings) to 23 s (256 k-points, spin-polarised, light settings) on 4 vCPUs (AMD EPYC), summing to 1.9 min.", "r²SCAN single point, 9 runs (spin-polarised): from 14 s (20 atoms, 96 k-points, light settings) to 52 s (20 atoms, 128 k-points, light settings) on 16 vCPUs, summing to 4.1 min.", "r²SCAN relaxation (10 atoms, 196 k-points, spin-polarised, 6 steps): 23 s on 16 vCPUs (AMD EPYC).", "r²SCAN single point with band energies (10 atoms, 512 k-points, bands at 126 k-points, spin-polarised): 26 s on 16 vCPUs (AMD EPYC).", "r²SCAN single point with density of states (10 atoms, 147 k-points, 1,176-point k-mesh for the density of states, spin-polarised): 18 s on 16 vCPUs (AMD EPYC).", "r²SCAN+SOC single point with density of states (10 atoms, 147 k-points, 1,176-point k-mesh for the density of states): 45 s on 16 vCPUs (AMD EPYC).", "Together these used 1.7 vCPU-hours."]}}